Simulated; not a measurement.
{"formula": "Ba2TmNbO6", "space_group": "Fm-3m", "property": "point defect", "of": {"defect": "Ba vacancy"}, "method": {"name": "HSE06 supercell at one k-point, with the atoms held where r²SCAN left them after a search in PBEsol, and corrected for its size", "program": "VASP 6.6.1, with our DFT code for the band gap and the permittivities, and pydefect 0.10.1 for the correction", "known_error": "This sort of defect wasn't checked systematically, but donors' levels deeper than 0.1 eV were 0.3 eV from measured ones on average, and anion vacancies' 0.5 eV; it binds localised holes less deeply than our study in r²SCAN, by up to 2 eV in the widest gaps."}, "notes": ["At a charge of 0 or above, the vacancy's holes can bond the anions around it in many ways. So further starting structures brought those anions together, or moved one towards the empty site. The most promising new structures, if any, were also relaxed in r²SCAN, and count where it finds them clearly lower. A still lower one isn't ruled out.", "In such a compound of Nb, HSE06's gap may be too wide as well as too narrow, and the levels' depths err with it.", "The remaining notes are on the crystal's structure and ground state.", "Tm is calculated as trivalent, with its 4f electrons held in the core, so their moment and levels are left out. Its PAW file is pslibrary's, regenerated with an added f projector that was set by agreement with VASP.", "Tm's empty 4f level may really lie below the conduction band, and narrow the gap.", "The gap in r²SCAN is usually too narrow, unless a real 4f level lies inside it."], "caution": "Some of these results are doubtful; see the notes after them.", "structure": {"cell": {"a": 8.396}, "sites": [["Ba", "8c", 0.25, 0.25, 0.25], ["Tm", "4a", 0, 0, 0], ["Nb", "4b", 0.5, 0.5, 0.5], ["O", "24e", 0.2622, 0, 0]], "relaxed_in": "r²SCAN", "starting_structure": "a calculated one from the Materials Project"}, "values": {"host_band_gap_eV": 4.5, "stable_charges": null, "transition_levels": [{"charges": "+2/0", "above_valence_band_eV": null, "below_conduction_band_eV": null}, {"charges": "0/-2", "above_valence_band_eV": 0.66, "below_conduction_band_eV": 3.84}]}, "ground_state": {"method": "r²SCAN", "program": "our DFT code", "energy_above_hull_meV_per_atom": 0, "magnetic_order_without_4f_moments": "none"}, "notes_on_the_results": {"notes": ["Charges from +2 to −2 were calculated, in a supercell of 60 atoms whose images lie 10.3 Å apart. There, at one mean-value k-point, away from Γ, VASP relaxed 22 defect structures with PBEsol, and then, with r²SCAN, the best at each charge that the defect held. A relaxation stops, often at its first step in the second functional, once it is predicted to gain under 4 meV more in the first or 8 meV in the second, and that gain is counted. One that runs out of steps may have up to 50 meV left. The size correction (after Kumagai and Oba) uses a static permittivity of 45.", "VASP then ran HSE06 on four of the defect's structures and on the perfect cell, with the atoms held. Those are the states that were stable in r²SCAN or might become so, and the hybrid hasn't tested any other charge. The valence-band top is the perfect cell's highest level, moved by r²SCAN's step from its k-point to the true top, and the gap of 4.5 eV is HSE06's by our DFT code. The 4f electrons of Tm are held in the core, so any band edge, level or trapping that they would bring is left out.", "As the Fermi level rises through the gap, the defect's charge seems to go from +2 to 0, then −2. (+2/0) isn't settled: at a charge of +1, its electron might trap itself in so polar a crystal, and no distortion that would trap it was calculated. Whatever that state's energy, the charges +2 and 0 cross 0.47 eV above the valence-band top and 4.02 eV below the conduction-band bottom. The charge of 0 may not be stable at all, since the state at a charge of +1 may lie lower. (0/−2) lies 0.66 eV above the valence-band top and 3.84 eV below the conduction-band bottom. It takes more than one electron at once (negative U), and there the charge −1 lies 0.17 eV higher.", "Counting from the valence-band top, the study from r²SCAN's energies, in the same gap, has (+2/0) unsettled at 0.38 eV; (0/−1) at 0.48 eV; (−1/−2) at 0.64 eV. That study's energy at a charge of −1 isn't plain r²SCAN's, whose self-interaction tends to spread a carrier. The trapped hole's energy is taken from its orbital, as calculated in the same structure without that carrier.", "At a charge of −2, its 12 nearest O (at first 2.97 Å away) move about 0.1 Å outwards. At a charge of 0, its 12 nearest O (at first 2.97 Å away) move by up to 0.2 Å outwards and 0.6 Å inwards, and two O have formed a bond of 1.51 Å. At a charge of +2, its 12 nearest O (at first 2.97 Å away) move by up to 0.3 Å outwards and 0.5 Å inwards, and 4 atoms have between them formed 2 O–O bonds of 1.51 Å.", "At a charge of +2, HSE06 leaves a force of 0.8 eV/Å, net of any in the perfect cell, on an atom, so that state might gain up to some tenths of an eV by relaxing. With self-interaction taken out, the study in r²SCAN traps a hole 0.64 eV from the valence-band top, at a charge of −1. Methods can differ by half an eV or more on such a carrier, even on one structure.", "The study in r²SCAN has these doubts, which the hybrid hasn't tested. With the Fermi level at the valence-band top, Tm on Ba's site and a distant vacancy of Tm together cost 2.8 eV less, so there this vacancy may turn into such a pair.", "Another form of this crystal is 1 meV per atom lower, so this one may be unstable to a distortion that this supercell can't hold."]}, "run_times": {"this_property": ["Our DFT code, r²SCAN single point (10 atoms, 4×4×4 k-mesh): 6 s on 4 vCPUs (AMD EPYC).", "Our DFT code, HSE06 single point (10 atoms, 4×4×4 k-mesh): 11 s on 16 vCPUs (AMD EPYC).", "Our DFT code, r²SCAN single point with band energies (10 atoms, 5×5×5 k-mesh, bands at 4 k-points): 5 s on 4 vCPUs (AMD EPYC).", "Our DFT code, r²SCAN DFPT Γ-point phonons, permittivity and Born charges with their ground state (10 atoms, 4×4×4 k-mesh, 4×4×4 k-mesh for the field's response in a reduced basis, 8×8×8 k-mesh for the sum of the electric susceptibility): 3.4 min on 4 vCPUs (AMD EPYC).", "pydefect, finite-size charge corrections, 29 runs: 2 to 3 s each on 4 vCPUs, summing to 67 s.", "Its runs, timed or not, include those on the perfect crystal, and the semilocal search for the defect's structures."]}}